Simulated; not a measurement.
{"formula": "MoN2", "space_group": "P-6m2", "property": "Pockels effect", "method": {"name": "r²SCAN perturbation theory for χ⁽²⁾, the Raman tensors, the Born charges and the vibrations at Γ, in a clamped cell at 0 K and at low optical frequency", "program": "The DFT code, with our own scripts for combining those by Veithen, Gonze and Ghosez's formula", "known_error": "In our tests on three crystals whose gaps in r²SCAN are under 1.5 eV, CdSe's r was 0.9 times the measured one, GaAs's 1.4 times, and CuCl's had the wrong sign."}, "notes": ["r is in Voigt's notation, with x along a and z along c. Symmetry gives the entries that aren't listed, and all change sign in the inverted crystal.", "Each largest value is over all polarisations of the light and directions of the field. The field's sense, which isn't given, is the one that makes r positive, and its parts' signs follow that.", "A field E changes the refractive index n by −n³rE/2."], "caution": "The crystal's structure or ground state is in some doubt; see the notes after the results.", "values": {"largest_r_pm_per_V": 0.59, "largest_n3r_pm_per_V": 37.4, "largest_n3r_over_the_permittivity_along_the_field_pm_per_V": 2.36, "of_the_largest_r": {"light_polarised": "along a", "field": "at θ = 90° from z and φ = 90° from x", "electrons_part_pm_per_V": 0.6, "ions_part_pm_per_V": -0.01, "clamped_permittivity_along_the_field": 15.8, "vibrations_that_give_most": [{"frequency_cm-1": 573, "part_pm_per_V": -0.01, "kinetic_energy": "77% on N and 23% on Mo"}]}, "r_pm_per_V": {"r22": 0.59}, "electrons_parts_pm_per_V": {"r22": 0.6}, "ions_parts_pm_per_V": {"r22": -0.01}, "refractive_indices_for_light_polarised": {"across c": 3.979, "along c": 3.602}}, "structure": {"cell": {"a": 2.906, "c": 3.876}, "sites": [["Mo", "1a", 0, 0, 0], ["N", "2h", "1/3", "2/3", 0.3205]], "relaxed_in": "r²SCAN", "starting_structure": "a calculated one from the Open Quantum Materials Database"}, "ground_state": {"method": "r²SCAN", "program": "dft", "energy_above_hull_meV_per_atom": 41, "magnetic_order": "none"}, "notes_on_the_results": {"notes": ["The electrons' response keeps r²SCAN's own gap, which is about 1.4 eV on its k-mesh, though a mesh can miss the band edges. The cell is clamped, as above its acoustic resonances, so the part that a piezoelectric strain adds is left out.", "The product n³r is largest for about the same light and field as r.", "The ratio of n³r to the clamped permittivity along the field is largest for about the same light and field as r.", "The remaining notes are on the crystal's structure and ground state.", "Another structure of this formula, one built by analogy in space group P6_3/mmc, lies 10 meV per atom below the crystal.", "At its size, the gap in r²SCAN is typically 20 to 40% too narrow, by our tests, and can be under half the real one."]}, "run_times": {"this_property": ["r²SCAN DFPT Raman tensors and χ⁽²⁾ with their ground state (3 atoms, 384 k-points, 1,690-point k-mesh for the density and further k-points of its own for the field's response): 23 s on 16 vCPUs (AMD EPYC).", "r²SCAN DFPT Γ-point phonons, permittivity and Born charges with their ground state (3 atoms, 968 k-points, further k-points of its own for the field's response): 10 s on 4 vCPUs (Intel Xeon 6975P-C).", "Together these used 6.8 vCPU-minutes."]}}